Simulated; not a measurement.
{"formula": "Cr2Rh3Ir3", "space_group": "Pm", "property": "Mössbauer parameters", "of": {"nucleus": "193Ir"}, "method": {"name": "r²SCAN", "program": "dft", "known_error": "These runs use the DFT code's usual PAW data, as the ground state did."}, "notes": ["The hyperfine field rests on the calculated magnetic order, leaves out its orbital and dipolar parts, which can be as large, and isn't given as a value. It has hardly been tested at this nucleus, and may be several times off.", "Spin–orbit coupling is left out, which can move the gradients at and beside Ir. In our tests it moved some heavy elements' by next to nothing, and Bi's in Bi₂Se₃ by over half.", "The gradients are those of the magnetic state, whose order, uneven filling of the orbitals or slight distortion can give a site a gradient or an asymmetry that the structure's symmetry forbids.", "Where the asymmetry is near 1, the signs and Vzz's axis say little.", "The remaining notes are on the crystal's structure and ground state.", "r²SCAN puts the magnetic metals Cr, Fe and Co too low in energy beside many of their compounds, so one that has been made can seem unstable, most of all where that element is among its competing phases.", "r²SCAN can give a metal moments that are too large, or that the real one lacks, and can choose the wrong order."], "caution": "Some of these results are doubtful; see the notes after them.", "structure": {"cell": {"a": 5.393, "b": 4.303, "c": 5.404, "beta": 119.82}, "sites": [["Cr", "1a", 0, 0, 0], ["Cr", "1b", 0.3354, 0.5, 0.672], ["Rh", "1a", 0.0035, 0, 0.5032], ["Rh", "1a", 0.4988, 0, 0.5044], ["Rh", "1b", 0.8367, 0.5, 0.1686], ["Ir", "1a", 0.5, 0, 0.9993], ["Ir", "1b", 0.3314, 0.5, 0.1684], ["Ir", "1b", 0.8356, 0.5, 0.6723]], "relaxed_in": "r²SCAN", "starting_structure": "a calculated one from the Open Quantum Materials Database"}, "values": {"sites": {"Ir1": {"isomer_shift_mm_per_s": 0.84, "quadrupole_splitting_mm_per_s": 0.67, "Vzz_1e21_V_per_m2": 3.82, "asymmetry": 0.92, "Vzz_axis": "at 82° to its shortest bond (to Cr)", "contact_hyperfine_field_T": null}, "Ir2": {"isomer_shift_mm_per_s": 0.82, "quadrupole_splitting_mm_per_s": 0.43, "Vzz_1e21_V_per_m2": 2.64, "asymmetry": 0.54, "Vzz_axis": "at 84° to its shortest bond (to Cr)", "contact_hyperfine_field_T": null}, "Ir3": {"isomer_shift_mm_per_s": 0.83, "quadrupole_splitting_mm_per_s": 0.72, "Vzz_1e21_V_per_m2": 4.09, "asymmetry": 0.97, "contact_hyperfine_field_T": null}}, "mean_isomer_shift_mm_per_s": 0.83}, "ground_state": {"method": "r²SCAN", "program": "dft", "energy_above_hull_meV_per_atom": 33, "magnetic_order": "antiferromagnetic", "kind_of_order_is_decided_in_this_method": false}, "notes_on_the_results": {"notes": ["The parameters are for atoms at rest. Velocities are for the γ ray of 73 keV. The splitting has the sign of eQVzz, for the ground level's tabulated quadrupole moment Q of +751 mb (Stone, IAEA, INDC(NDS)-0833, 2021). A site's number counts its element's sites in the structure's order.", "At Ir1 the calculation gives a contact hyperfine field of size 23.3 T.", "At Ir2, a coarser mesh of k-points changes the quadrupole splitting by 0.02 mm/s.", "At Ir2 the calculation gives a contact hyperfine field of size 21.1 T.", "At Ir3, a coarser mesh of k-points changes the quadrupole splitting by 0.03 mm/s.", "At Ir3 the asymmetry is so near 1 that the quadrupole splitting and Vzz have no sign.", "At Ir3 the calculation gives a contact hyperfine field of size 23.1 T.", "By Löwdin's projections in the DFT code, Ir1's d orbitals hold 7.88 electrons, and dxy + dx²−y² − (dxz + dyz)/2 − dz² is −0.02, with z along the axis of Vzz; Ir2's d orbitals hold 7.87 electrons, and dxy + dx²−y² − (dxz + dyz)/2 − dz² is −0.02, with z along the axis of Vzz; Ir3's d orbitals hold 7.89 electrons, and dxy + dx²−y² − (dxz + dyz)/2 − dz² is +0.02, with z along the axis of Vzz. These counts move charge from anions to cations, so they compare only between sites with like neighbours, and to about 0.03 electron. A positive imbalance makes Vzz more positive, but uneven p orbitals, which aren't counted, often outweigh it.", "The isomer shift is against Ir metal, from the density at the nucleus by a straight line that is fitted to the measured shifts of 7 sites. So few sites make the known error itself unsure, and five of them are complex ions, which we calculated in salts of our own choice.", "The remaining notes are on the crystal's structure and ground state.", "Another structure of this formula, one from our own calculations in space group Amm2, lies 7 meV per atom below the crystal.", "The magnetic order is undecided, since the lowest states are too close to rank with confidence.", "In its magnetic order, a distortion shifts atoms by up to 0.02 Å, which is averaged out in the structure that is given."]}, "run_times": {"this_property": ["r²SCAN single point with electric field gradients (16 atoms, 960 k-points, spin-polarised): 8.1 min on 60 vCPUs (Intel Xeon).", "r²SCAN single point with electric field gradients on a coarser k-mesh as a check (16 atoms, 405 k-points, spin-polarised): 6.2 min on 16 vCPUs (Intel Xeon).", "r²SCAN single point (16 atoms, 432 k-points, spin-polarised): 6.7 min on 16 vCPUs (AMD EPYC).", "Together these used 12 vCPU-hours."]}}